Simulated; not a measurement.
{"formula": "Ba5Ga2Al3Sn", "space_group": "P-6m2", "property": "optical response and colour of a metal", "method": {"name": "r²SCAN", "program": "dft", "known_error": "In our tests on 21 metals, its reflectance near 633 nm missed the measured one by 4 percentage points in the median, but by 19 to 28 in copper, TiN and AuAl₂, and in an earlier test by 38 in VN."}, "notes": ["The spectrum is that of independent particles, without local fields or spin–orbit coupling. The free electrons' damping isn't calculated, but taken as 0.1 eV. The transitions between bands are smeared by 0.1 eV, and their lifetimes, which would smooth peaks and dips, are left out.", "A reflectance is a flat surface's at normal incidence, and the colour is that of its mirror reflection in daylight. They and ε are means over polarisations. The film is free-standing and has that mean ε, and the sunlight is AM1.5G. The sphere is far smaller than the wavelength, and a value for a range is a mean over photon energy. The dip is the lowest clear local minimum from 390 to 750 nm, and its place is only rough.", "The lowest plasmon is taken as the first energy at which ε₁ rises through zero with an ε₂ under 2, or under 5 if that zero is sharp. The strongest peak of energy loss can lie far higher. Over 8 eV ε₁ often grazes zero, so the plasmon can be many eV wide, and another zero could have counted. Its energy hasn't been tested against measurement."], "values": {"unscreened_plasma_energy_of_free_electrons_eV": 2.12, "least_unscreened_plasma_energy_over_polarisations_eV": 1.61, "polarisation_of_plasmon_and_onset": "across c", "lowest_plasmon_eV": 9.91, "interband_onset_eV": null, "reflectance_percent": {"450 nm": 46, "550 nm": 51, "633 nm": 51, "650 nm": 52}, "permittivity_at_633_nm": {"ε1": 2.6, "ε2": 19}, "dip_in_reflectance": {"wavelength_nm": 480, "reflectance_percent": 45}, "interband_ε2": {"0.5 eV": 19, "0.75 eV": 14, "1 eV": 23, "1.25 eV": 27, "1.5 eV": 20, "2 eV": 19, "3 eV": 16, "5 eV": 4.5}, "colour_CIELAB": {"L*": 76, "a*": 1, "b*": 3, "C*": 4}, "sunlight_absorbed_by_an_opaque_piece_percent": 50, "daylight_through_a_10_nm_film_percent": 27, "width_of_hyperbolic_range_eV": 0.0, "absorption_of_a_small_sphere_in_water_um2_per_um3": {"400 to 700 nm": 15, "700 to 1350 nm": 4.5}, "mean_interband_ε2_from_800_to_2500_nm": 21}, "structure": {"cell": {"a": 5.99, "c": 11.192}, "sites": [["Ba", "1a", 0, 0, 0], ["Ba", "2h", "1/3", "2/3", 0.3261], ["Ba", "2i", "2/3", "1/3", 0.2014], ["Ga", "2g", 0, 0, 0.3227], ["Al", "3k", 0.8257, 0.1743, 0.5], ["Sn", "1c", "1/3", "2/3", 0]], "relaxed_in": "r²SCAN", "starting_structure": "a calculated one from the Open Quantum Materials Database"}, "ground_state": {"method": "r²SCAN", "program": "dft", "energy_above_hull_meV_per_atom": 0, "magnetic_order": "none"}, "notes_on_the_results": {"notes": ["The free electrons' plasma energy is 2.12 eV (2.3 across c and 1.6 along c). The plasmon is given for light polarised across c, where the crystal conducts best. That polarisation's ε₁ first rises through zero at 0.36 eV, but with an ε₂ of 26 that is too damped to count as a plasmon. The lowest zero that is sharp, or has little loss, is the plasmon at 9.91 eV.", "Up to 8 eV, the mean ε₂ of the transitions between bands has a local peak of 27 at 1.2 eV. For light polarised across c, the ε₂ of the transitions between bands is already over 1 at 0.3 eV, the lowest energy that is looked at, so no onset is given. A clear window, in which it stays under 1 just above the plasmon, is looked for only where the plasmon lies under 5 eV.", "At 633 nm, depending on the polarisation, it reflects 53% across c and 47% along c, a contrast of 6 points.", "The absorption of a small sphere of it in water has no strong, clear peak between 0.5 and 5 eV, but rises to 119 μm² per μm³ by 5 eV. The sphere's plasmon needs ε₁ near −3.5 and a small ε₂.", "From 2.12 eV to 2.41 eV, ε₁ is negative for one polarisation and positive for another, and that is the widest of several such stretches. But to count as hyperbolic it has to be larger in size than ε₂ in both, and no such range is 0.05 eV wide. Within that stretch it comes nearest at 2.28 eV, where ε is −1.5 + 16i across c and 2.6 + 17i along c."]}, "run_times": {"this_property": ["r²SCAN single point with independent-particle optics (11 atoms, 256 k-points, 169 bands, k·p interpolation between the k-points): 1.9 min on 4 vCPUs (AMD EPYC)."]}}